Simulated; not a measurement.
{"formula": "Ti5Ta4W2", "space_group": "P-1", "property": "electric field gradients and quadrupole couplings", "method": {"name": "r²SCAN", "program": "dft", "known_error": "In our tests on 74 crystals, none a known magnet or with a U, 83 quadrupole couplings lay typically 10% from the measured ones, but small ones can be far off, and in four salts with nearly degenerate d orbitals Fe's Mössbauer splittings were mostly 1.6 to 3 times too large."}, "notes": ["The gradients are for atoms at rest. Vzz is the tensor's principal value of largest size. A coupling is the size of eQVzz/h, for the isotope's tabulated quadrupole moment Q (Stone, IAEA, INDC(NDS)-0833, 2021). A site's number counts its element's sites in the structure's order.", "Spin–orbit coupling is left out, which can move the gradients at and beside Ta and W. In our tests it moved some heavy elements' by next to nothing, and Bi's in Bi₂Se₃ by over half.", "We haven't compared a gradient at W with measurement, so the known error doesn't cover it.", "The gradients are those of the magnetic state, whose order, uneven filling of the orbitals or slight distortion can give a site a gradient or an asymmetry that the structure's symmetry forbids. Where it makes a site's atoms differ, the largest is given. An NQR line leaves out the hyperfine field of that order, which would split it."], "caution": "Some of these results are doubtful; see the notes after them.", "structure": {"cell": {"a": 2.842, "b": 7.092, "c": 9.54, "alpha": 92.17, "beta": 95.62, "gamma": 98.17}, "sites": [["Ti", "1a", 0, 0, 0], ["Ti", "2i", 0.0274, 0.8125, 0.4435], ["Ti", "2i", 0.4769, 0.0799, 0.2745], ["Ta", "2i", 0.2108, 0.6378, 0.9113], ["Ta", "2i", 0.2874, 0.4594, 0.3612], ["W", "2i", 0.3754, 0.2748, 0.8217]], "relaxed_in": "r²SCAN", "starting_structure": "a calculated one from the Alexandria database"}, "values": {"sites": {"Ti1": {"Vzz_1e21_V_per_m2": -1.96, "asymmetry": 0.87, "Vzz_axis": "towards a neighbouring W", "isotope": "49Ti", "quadrupole_coupling_size_MHz": 11.7, "highest_NQR_line_MHz": 2.31}, "Ti2": {"Vzz_1e21_V_per_m2": -1.36, "asymmetry": 0.44, "Vzz_axis": "along its bonds to Ti and W", "isotope": "49Ti", "quadrupole_coupling_size_MHz": 8.11, "highest_NQR_line_MHz": 1.7}, "Ti3": {"Vzz_1e21_V_per_m2": -1.94, "asymmetry": 0.19, "Vzz_axis": "along its bonds to Ta and W", "isotope": "49Ti", "quadrupole_coupling_size_MHz": 11.6, "highest_NQR_line_MHz": 2.47}, "Ta1": {"Vzz_1e21_V_per_m2": 7.37, "asymmetry": 0.43, "isotope": "181Ta", "quadrupole_coupling_size_MHz": 565, "highest_NQR_line_MHz": 119}, "Ta2": {"Vzz_1e21_V_per_m2": 5.9, "asymmetry": 0.15, "isotope": "181Ta", "quadrupole_coupling_size_MHz": 452, "highest_NQR_line_MHz": 96.7}, "W": {"Vzz_1e21_V_per_m2": -7.68, "asymmetry": 0.64}}}, "ground_state": {"method": "r²SCAN", "program": "dft", "energy_above_hull_meV_per_atom": 80, "magnetic_order": "antiferromagnetic"}, "notes_on_the_results": {"notes": ["At Ta1, Ta2 and W, a coarser mesh of k-points may change the gradient by up to a quarter, or by 0.04 × 10²¹ V/m² where it is small.", "Where the asymmetry is near 1, Vzz's sign and axis say little.", "The remaining notes are on the crystal's structure and ground state.", "DFT often gives a metal weak moments that the real one lacks, so this one's may not be real."]}, "run_times": {"this_property": ["r²SCAN single point with electric field gradients, 2 runs (22 atoms, spin-polarised): 5.6 min (256 k-points) and 8.8 min (528 k-points) on 16 vCPUs."]}}